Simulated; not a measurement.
{"material": "amorphous Sb₂₉Ge₂₂Te₄₉", "family": "selector and phase-change alloys", "design": {"base": "Te", "second": "Sb", "second_percent": 29, "third": "Ge", "third_percent": 22, "fourth": null, "fourth_percent": 0}, "nominal_atomic_percent": {"Ge": 22.0, "Sb": 29.0, "Te": 49.0}, "method": "One cell of this glass, which learned potentials quenched from the melt and DFT then relaxed. One cell's values scatter about the glass's. The melts were cooled under a load, which was chosen to bring six trial glasses near their measured densities. So fast a quench leaves more disorder than a real glass has, and the composition may really crystallise or unmix. VASP then calculated the cells in r²SCAN+rVV10 at one k-point, without spin. A cell counts as relaxed if no force is over 0.15 eV/Å. A learned potential proposes how the ions follow a strain or a field, and directions in which it slides are pinned. That can leave one cell's modulus a fifth too high. The moduli are Voigt's averages, an upper bound. Neighbours are counted within 0.4 Å of the sum of their covalent radii but not across four-membered rings, and their means are over the atoms. The mean bond length averages each kind of bond's median. The formation energy is from the elements' crystals and molecules, whose runs had their own cutoff and k-meshes, with no correction. The electrons' responses are plain r²SCAN's. The spectrum is of independent electrons on a finer mesh, with the empty bands raised by HSE06's shift. Tauc's line is fitted where α is 100,000 to 400,000 per cm. The index is at 1550 nm, from that spectrum alone. The index leaves out the defects' absorption, below the Tauc gap or under 0.25 eV in r²SCAN. A nearly gapless cell's index can be a fifth from the others'.", "check_against_measurements": {"summary": "Against measurements on chalcogenide films and glasses, this method's mean error, and its root-mean-square error in a change, were: density 3% low and 4% (32 cases, and 1 with no value); Young's modulus 14% low and 20% (32 cases); index 7% high and 11% (18 cases); dielectric constant κ 4% high and 24% (8 cases, and 2 with no value); Tauc gap 22% low and 29% (27 cases). Over amorphous materials of all sorts, they were 1% high and 2% for 50 bond lengths, and 1% high and 13% for 53 coordination numbers. Between like materials the Tauc gap did no better than predicting no change. There were too few cases to judge dielectric constant κ. No formation energy or thermal conductivity was compared.", "properties": {"density": {"bar": "met", "least_change_taken_as_resolved": "10%"}, "Young's modulus": {"bar": "missed, with an error in a change of 20%, against a bar of 13% and 44% for predicting no change", "least_change_taken_as_resolved": "22%"}, "refractive index": {"bar": "missed, with an error in a change of 11%, against a bar of 3.5% and 22% for predicting no change", "least_change_taken_as_resolved": "13%"}, "mean bond length": {"bar": "missed, with an error in a change of 2.7% among films, against a bar of 2% and 22% for predicting no change", "least_change_taken_as_resolved": "4%"}, "mean coordination number": {"bar": "missed, with an error in a change of 13% (15% among films), against a bar of 10% and 69% for predicting no change", "least_change_taken_as_resolved": "17%"}}, "failed": {"Tauc gap, between like materials": "an error in a change of 29%, against a bar of 9% and 24% for predicting no change"}}, "atoms_in_the_cell": {"Ge": 22, "Sb": 28, "Te": 48}, "density_g_per_cm3": 5.723, "youngs_modulus_gpa": 26.603, "mean_coordination": 2.918, "mean_bond_length_angstrom": 2.795, "formation_energy_ev_per_atom": 0.038, "bulk_modulus_gpa": 20.388, "shear_modulus_gpa": 10.371, "failures": [], "structure_from_the_learned_potential": {"cubic_cell_side_angstrom": 14.617, "positions_angstrom": {"Ge": [[13.977, 8.71, 11.718], [7.901, 1.01, 11.96], [4.038, 0.638, 14.563], [2.187, 8.629, 6.436], [5.45, 1.301, 12.558], [9.317, 9.035, 9.673], [2.406, 2.346, 7.203], [8.295, 1.742, 5.778], [1.997, 2.125, 0.378], [7.858, 10.99, 2.592], [10.868, 11.531, 13.964], [4.312, 4.676, 13.948], [10.899, 8.116, 1.455], [11.883, 6.695, 6.75], [1.144, 7.629, 14.499], [14.073, 12.292, 12.083], [12.838, 13.766, 3.378], [10.488, 4.513, 13.274], [9.535, 3.556, 7.06], [0.466, 1.334, 2.144], [10.32, 7.826, 11.708], [12.069, 1.41, 6.129]], "Sb": [[9.339, 13.3, 11.723], [7.93, 4.968, 8.691], [11.244, 11.536, 3.36], [7.73, 6.293, 0.247], [5.93, 10.235, 0.896], [6.137, 3.8, 3.271], [1.494, 0.874, 10.84], [7.997, 10.344, 6.512], [4.327, 7.726, 2.408], [0.552, 6.363, 9.118], [11.572, 0.578, 11.769], [4.4, 12.022, 12.162], [1.637, 13.998, 5.155], [1.639, 10.527, 9.991], [5.996, 0.492, 6.564], [6.756, 12.077, 8.515], [5.61, 14.105, 1.882], [10.504, 10.827, 8.044], [12.942, 3.489, 4.475], [4.974, 2.727, 8.05], [0.411, 7.084, 4.309], [3.763, 11.861, 1.963], [3.302, 8.711, 11.477], [1.978, 4.788, 0.7], [12.984, 5.023, 12.305], [9.333, 13.372, 8.828], [4.084, 11.511, 4.794], [4.967, 7.877, 9.199]], "Te": [[10.047, 14.41, 5.59], [11.558, 2.564, 8.407], [10.392, 5.104, 5.067], [12.61, 13.73, 13.965], [1.802, 6.353, 11.75], [7.126, 6.516, 3.11], [0.588, 13.352, 2.188], [10.286, 5.108, 1.179], [13.494, 13.783, 6.037], [1.22, 11.069, 5.207], [12.701, 10.439, 1.218], [13.836, 13.986, 9.949], [8.953, 8.927, 14.312], [12.388, 1.591, 2.192], [0.734, 3.024, 9.141], [13.025, 7.386, 13.939], [6.668, 12.484, 13.875], [9.438, 12.884, 1.595], [4.835, 8.773, 5.045], [2.653, 14.365, 7.794], [3.803, 10.239, 8.067], [9.707, 2.021, 13.681], [8.598, 5.641, 11.846], [12.045, 10.662, 11.382], [9.359, 9.119, 3.645], [14.526, 9.076, 8.247], [1.033, 10.113, 13.438], [13.682, 5.485, 2.353], [6.298, 3.31, 0.439], [3.143, 5.215, 3.233], [8.524, 2.286, 3.262], [7.179, 12.457, 4.657], [5.033, 7.172, 13.77], [1.156, 2.421, 4.473], [1.55, 8.974, 2.258], [2.424, 13.392, 13.58], [8.812, 7.509, 7.581], [12.0, 6.294, 10.031], [4.39, 3.493, 11.575], [12.703, 8.609, 4.955], [5.097, 14.215, 10.543], [14.227, 5.156, 6.512], [6.112, 4.702, 6.383], [4.485, 0.979, 4.174], [7.823, 1.875, 9.487], [0.24, 2.119, 13.079], [3.07, 6.185, 7.748], [7.047, 10.1, 10.555]]}}, "structure_relaxed_by_dft": {"cubic_cell_side_angstrom": 14.782, "positions_angstrom": {"Ge": [[12.701, 9.192, 11.344], [7.559, 0.514, 12.158], [3.899, 0.674, 0.053], [2.267, 8.671, 6.802], [5.372, 1.542, 12.916], [9.377, 9.062, 9.393], [2.846, 2.158, 7.366], [8.558, 1.809, 5.754], [1.962, 2.281, 0.567], [8.247, 11.183, 2.434], [11.369, 11.514, 14.41], [4.452, 4.794, 14.296], [11.61, 7.465, 0.601], [11.967, 6.959, 6.808], [0.504, 7.499, 14.455], [14.409, 12.848, 12.054], [12.72, 13.907, 3.362], [10.108, 4.017, 13.284], [9.816, 3.506, 7.142], [0.512, 1.411, 2.389], [10.396, 7.724, 11.517], [12.439, 1.47, 6.115]], "Sb": [[9.941, 12.868, 11.492], [8.35, 5.099, 8.738], [11.7, 10.998, 3.93], [8.01, 6.507, 0.211], [6.11, 10.533, 0.913], [6.215, 3.906, 3.341], [1.619, 1.442, 11.28], [7.766, 10.618, 6.422], [4.718, 7.868, 2.464], [0.554, 6.098, 9.515], [11.468, 0.535, 12.057], [4.461, 12.334, 12.315], [1.638, 14.12, 5.301], [1.447, 10.672, 10.525], [6.42, 0.333, 6.578], [6.716, 12.343, 8.599], [5.632, 14.414, 2.013], [10.376, 10.949, 7.658], [13.327, 3.7, 4.641], [5.486, 2.384, 8.397], [0.766, 7.563, 3.801], [3.961, 12.027, 2.14], [3.321, 9.038, 12.033], [2.078, 4.938, 0.805], [12.293, 4.114, 11.647], [9.39, 13.462, 8.7], [4.265, 11.565, 4.987], [4.997, 8.369, 9.695]], "Te": [[10.404, 14.744, 5.328], [11.705, 2.252, 8.508], [10.692, 5.087, 5.163], [12.88, 13.955, 14.113], [1.982, 6.587, 12.198], [7.277, 6.574, 3.382], [0.575, 13.621, 2.326], [10.505, 4.93, 0.939], [13.684, 13.889, 6.099], [1.433, 11.198, 5.297], [13.016, 10.448, 1.503], [14.173, 0.031, 10.232], [9.406, 8.927, 14.308], [12.682, 1.81, 2.353], [0.909, 3.077, 9.04], [12.921, 6.454, 13.143], [6.774, 12.778, 13.973], [9.794, 12.961, 1.311], [4.674, 8.742, 5.39], [2.715, 14.362, 7.945], [3.562, 10.528, 8.433], [9.479, 1.522, 13.998], [8.201, 5.5, 12.262], [12.4, 11.8, 10.428], [9.504, 9.211, 3.613], [14.429, 8.944, 9.172], [14.515, 9.898, 13.219], [13.911, 5.853, 2.287], [6.47, 3.414, 0.506], [3.245, 5.534, 3.336], [8.582, 2.379, 3.237], [7.535, 12.698, 4.481], [5.226, 7.294, 14.203], [1.374, 2.495, 4.726], [1.926, 9.123, 1.672], [2.381, 13.459, 13.87], [8.299, 7.613, 7.429], [11.296, 5.878, 9.626], [4.333, 3.738, 11.879], [13.24, 9.012, 5.264], [4.917, 14.624, 10.765], [14.396, 5.729, 6.646], [6.211, 4.532, 6.745], [4.635, 0.95, 4.429], [8.044, 1.955, 9.962], [0.212, 2.718, 13.396], [3.115, 6.371, 8.307], [7.247, 10.321, 10.573]]}}, "run_times": ["melt and quench on a learned NEP in LAMMPS, and an anneal on PET-MAD-S 1.6, 6 runs (98 to 102 atoms): 733 to 1,101 s each on 4 vCPUs (Intel Xeon).", "r²SCAN+rVV10 relaxation in VASP, 6 runs (98 to 102 atoms): 501 to 2,069 s each on 16 vCPUs (AMD EPYC, Intel Xeon).", "r²SCAN response to a field in VASP, with no result, 3 runs: 99 to 137 s each on 16 vCPUs (AMD EPYC).", "r²SCAN+rVV10 elastic constants in VASP, 6 runs (98 to 102 atoms): 835 to 1,507 s each on 16 vCPUs (AMD EPYC, Intel Xeon).", "HSE06 levels in VASP, 4 runs (98 to 102 atoms): 181 to 220 s each on 16 vCPUs (AMD EPYC, Intel Xeon).", "r²SCAN optical spectrum in VASP, 4 runs (98 to 102 atoms): 482 to 658 s each on 16 vCPUs (AMD EPYC).", "r²SCAN response to a field in VASP (102 atoms): 1,546 s on 16 vCPUs (Intel Xeon).", "r²SCAN+rVV10 force constants in VASP (102 atoms): 703 s on 16 vCPUs (AMD EPYC)."]}